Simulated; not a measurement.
{"formula": "Mo2S3", "space_group": "P2_1/m", "property": "relaxed structure and ground state", "method": {"name": "BLYP", "program": "dft", "in_general": "The crystal is relaxed with density functional theory in a plane-wave PAW code, using BLYP, a GGA functional, with spin. DFT starts from a learned potential's guess (PET-MAD or PET-OMat) where that lies near the starting structure, and from the starting structure too where the guess goes far. A few collinear magnetic orders are tried wherever a moment survives, and the relaxation keeps the starting symmetry unless such an order lowers it. All this is at 0 K, for perfectly ordered crystals, without zero-point energy, spin–orbit coupling, a Hubbard U or long-range dispersion forces."}, "values": {"volume_Å3_per_atom": 18.06, "density_g_per_cm3": 5.3, "formation_energy_eV_per_atom": -0.654, "band_gap_eV": 0.0, "magnetic_order": "none"}, "structure": {"cell": {"a": 6.306, "b": 3.302, "c": 8.906, "beta": 103.16}, "sites": [["Mo", "2e", 0.1069, 0.25, 0.1206], ["Mo", "2e", 0.3154, 0.25, 0.51], ["S", "2e", 0.5043, 0.25, 0.3076], ["S", "2e", 0.7297, 0.25, 0.0117], ["S", "2e", 0.967, 0.25, 0.6572]], "relaxed_in": "BLYP", "starting_structure": "a measured one from the Crystallography Open Database", "before_relaxation": {"space_group": "P2_1/m", "cell": {"a": 6.092, "b": 3.208, "c": 8.634, "beta": 102.43}, "sites": [["Mo", "2e", 0.108, 0.25, 0.132], ["Mo", "2e", 0.31, 0.25, 0.509], ["S", "2e", 0.505, 0.25, 0.303], ["S", "2e", 0.729, 0.25, 0.016], ["S", "2e", 0.963, 0.25, 0.661]]}}, "measured": ["Measured at an unlisted temperature: a = 6.092 Å, b = 3.208 Å, c = 8.634 Å and β = 102.43° (Journal of Solid State Chemistry 2, 188, 1970; COD 1527605). The relaxed volume is 9.6% larger. In the measured cell, the relaxed fractional coordinates put every atom within 0.10 Å of its measured place. One Mo atom's 2 nearest Mo in the measured crystal lie at a mean of 2.87 Å, and in the relaxed one the same atoms lie at a mean of 2.80 Å. Either the calculation or the measurement may be at fault, since published coordinates are often much less sure than the cell."], "notes_on_the_results": {"notes": ["Relaxed Mo₂S₃: space group P2_1/m, 10 atoms in the primitive cell, 18.06 Å³ per atom, 5.30 g/cm³", "Neighbours: Mo1 has 6 S at 2.36 to 2.70 Å and 4 Mo (2 at 2.80 and 2 at 3.30 Å) [MoS₆ octahedron, uneven bonds, angles 75 to 108°]. Mo2 has 6 S at 2.38 to 2.80 Å and 4 Mo (2 at 2.89 and 2 at 3.30 Å) [MoS₆ octahedron, uneven bonds, angles 76 to 106°]. S1 has 4 Mo (1 at 2.38, 2 at 2.41 and 1 at 2.67 Å). S2 has 3 Mo (1 at 2.36 and 2 at 2.39 Å). S3 has 5 Mo (2 at 2.63, 2 at 2.70 and 1 at 2.80 Å).", "Formation energy: −0.654 eV per atom, from bcc Mo (space group Im-3m) and orthorhombic S₈ (space group Fddd).", "Magnetism: no moments. No lower state came from starting with parallel or opposed spins.", "Band gap (BLYP): none, so it is a metal. The density of states at the Fermi level, averaged over about 0.1 eV, is 0.52 per eV per atom."]}, "run_times": {"this_calculation": ["BLYP single point, 11 runs (10 atoms): from 5 s (168 k-points, light settings) to 12 s (168 k-points, spin-polarised, light settings) on 4 vCPUs (AMD EPYC), summing to 98 s.", "BLYP single point, 2 runs (20 atoms, spin-polarised, light settings): 6 s (96 k-points) and 22 s (108 k-points) on 16 vCPUs.", "BLYP relaxation (10 atoms, 240 k-points, 9 steps): 7 s on 16 vCPUs (AMD EPYC).", "BLYP single point with band energies (10 atoms, 280 k-points, bands at 351 k-points): 25 s on 16 vCPUs (Intel Xeon).", "Together these used 23 vCPU-minutes."]}}